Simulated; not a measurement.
{"formula": "SrFe2AsP", "space_group": "I4mm", "property": "electric field gradients and quadrupole couplings", "method": {"name": "r²SCAN", "program": "dft", "known_error": "In our tests on 74 crystals, none a known magnet or with a U, 83 quadrupole couplings lay typically 10% from the measured ones, but small ones can be far off, and in four salts with nearly degenerate d orbitals Fe's Mössbauer splittings were mostly 1.6 to 3 times too large."}, "notes": ["The gradients are for atoms at rest. Vzz is the tensor's principal value of largest size. A coupling is the size of eQVzz/h, for the isotope's tabulated quadrupole moment Q (Stone, IAEA, INDC(NDS)-0833, 2021).", "The gradients are those of the magnetic state, whose order, uneven filling of the orbitals or slight distortion can give a site a gradient or an asymmetry that the structure's symmetry forbids. Where it makes a site's atoms differ, the largest is given. An NQR line leaves out the hyperfine field of that order, which would split it.", "The remaining notes are on the crystal's structure and ground state.", "r²SCAN puts the magnetic metals Cr, Fe and Co too low in energy beside many of their compounds, so one that has been made can seem unstable, most of all where that element is among its competing phases.", "In square sheets of Fe in tetrahedra, r²SCAN gives moments that are too large, and often a gap. Real crystals with such sheets are mostly metals, with smaller moments or, as in FeSe and LiFeAs, no magnetic order.", "r²SCAN can give a metal moments that are too large, or that the real one lacks, and can choose the wrong order."], "caution": "Some of these results are doubtful; see the notes after them.", "values": {"sites": {"Sr": {"Vzz_1e21_V_per_m2": -2.03, "asymmetry": 0.45, "isotope": "87Sr", "quadrupole_coupling_size_MHz": 15.0, "highest_NQR_line_MHz": 2.45}, "Fe": {"Vzz_1e21_V_per_m2": 2.78, "asymmetry": 0.95}, "As": {"Vzz_1e21_V_per_m2": -1.6, "asymmetry": 0.23, "Vzz_axis": "at right angles to c", "isotope": "75As", "quadrupole_coupling_size_MHz": 12.0, "highest_NQR_line_MHz": 6.05}, "P": {"Vzz_1e21_V_per_m2": 0.34, "asymmetry": 0.18}}}, "structure": {"cell": {"a": 3.911, "c": 12.34}, "sites": [["Sr", "2a", 0, 0, 0], ["Fe", "4b", 0, 0.5, 0.2411], ["As", "2a", 0, 0, 0.3568], ["P", "2a", 0, 0, 0.6414]], "relaxed_in": "r²SCAN", "starting_structure": "a calculated one from the Materials Project"}, "ground_state": {"method": "r²SCAN", "program": "dft", "energy_above_hull_meV_per_atom": 5, "magnetic_order": "antiferromagnetic"}, "notes_on_the_results": {"notes": ["By Löwdin's projections, As's p orbital along the axis of Vzz holds 1.36 electrons, and the two across it 1.34 each on average. These counts move charge from anions to cations, so they compare only between sites with like neighbours, and to about 0.03 electron. In our tests an imbalance of under 0.2 electron followed the gradient poorly.", "At Sr, Fe and P, a coarser mesh of k-points may change the gradient by up to a quarter, or by 0.04 × 10²¹ V/m² where it is small.", "Where the asymmetry is near 1, Vzz's sign and axis say little.", "The remaining notes are on the crystal's structure and ground state.", "In its magnetic order, a distortion strains the crystal by up to 1.9%, which is averaged out in the structure that is given."]}, "run_times": {"this_property": ["r²SCAN single point with electric field gradients, 2 runs (10 atoms, spin-polarised): 82 s (1,024 k-points) and 2.8 min (2,200 k-points) on 16 vCPUs (AMD EPYC).", "r²SCAN single point (10 atoms, 504 k-points, spin-polarised): 59 s on 16 vCPUs (AMD EPYC).", "Together these used 82 vCPU-minutes."]}}